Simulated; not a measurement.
{"formula": "LaYPt2Ga2", "space_group": "P-3m1", "property": "electric field gradients and quadrupole couplings", "method": {"name": "r²SCAN", "program": "dft", "known_error": "These runs use's own PAW data, which differ from the ground state's."}, "notes": ["The gradients are for atoms at rest. Vzz is the tensor's principal value of largest size. A coupling is the size of eQVzz/h, for the isotope's tabulated quadrupole moment Q (Stone, IAEA, INDC(NDS)-0833, 2021).", "Spin–orbit coupling is left out, which can move the gradients at and beside Pt. In our tests it moved some heavy elements' by next to nothing, and Bi's in Bi₂Se₃ by over half.", "We haven't compared a gradient at Pt with measurement, so the known error doesn't cover it."], "caution": "Some of these results are doubtful; see the notes after them.", "structure": {"cell": {"a": 4.456, "c": 7.411}, "sites": [["La", "1a", 0, 0, 0], ["Y", "1b", 0, 0, 0.5], ["Pt", "2d", "1/3", "2/3", 0.2783], ["Ga", "2d", "1/3", "2/3", 0.7213]], "relaxed_in": "r²SCAN", "starting_structure": "a calculated one from the Alexandria database"}, "values": {"sites": {"La": {"Vzz_1e21_V_per_m2": -7.77, "asymmetry": 0.0, "isotope": "139La", "quadrupole_coupling_size_MHz": 38.7, "highest_NQR_line_MHz": 8.29}, "Y": {"Vzz_1e21_V_per_m2": -0.3, "asymmetry": 0.0}, "Pt": {"Vzz_1e21_V_per_m2": 39.5, "asymmetry": 0.0, "Vzz_axis": "along c"}, "Ga": {"Vzz_1e21_V_per_m2": 15.8, "asymmetry": 0.0, "isotope": "69Ga", "quadrupole_coupling_size_MHz": 65.5, "highest_NQR_line_MHz": 32.8}}}, "ground_state": {"method": "r²SCAN", "program": "dft", "energy_above_hull_meV_per_atom": 25, "magnetic_order": "none"}, "notes_on_the_results": {"notes": ["By Löwdin's projections in the DFT code, Pt's d orbitals hold 8.97 electrons, and dxy + dx²−y² − (dxz + dyz)/2 − dz² is −0.07, with z along the axis of Vzz. These counts move charge from anions to cations, so they compare only between sites with like neighbours, and to about 0.03 electron. A positive imbalance makes Vzz more positive, but uneven p orbitals, which aren't counted, often outweigh it.", "The gradient at Pt is what is left of large parts that cancel.", "At La, Y and Ga, a coarser mesh of k-points may change the gradient by up to a quarter, or by 0.04 × 10²¹ V/m² where it is small."]}, "run_times": {"this_property": ["r²SCAN single point with electric field gradients (6 atoms, 3,564 k-points): 60 s on 4 vCPUs (Intel Xeon).", "r²SCAN single point with electric field gradients on a coarser k-mesh as a check (6 atoms, 1,764 k-points): 27 s on 4 vCPUs (Intel Xeon).", "r²SCAN single point (6 atoms, 847 k-points): 22 s on 4 vCPUs (AMD EPYC).", "Together these used 7.3 vCPU-minutes."]}}